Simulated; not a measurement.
{"formula": "BaSn2O3", "space_group": "C2/c", "property": "Seebeck coefficient against doping and temperature", "of": {"carriers": "electrons"}, "method": {"name": "Boltzmann equation at a constant relaxation time, on HSE06's bands with spin–orbit coupling, as our own script fitted them to its levels and r²SCAN's", "program": "The DFT code and BoltzTraP2 26.3.1", "known_error": "In our only tests with gaps over 1 eV in r²SCAN, on three oxides and TiCoSb, whose gaps reach 2.2 eV, it fell short of all 14 measured coefficients, typically by a third. Our checks add no k-points between the lines that a note describes, so a value can occasionally be off by several times what they show, above all where many bands cross near an edge, as in a supercell."}, "notes": ["Each mass is that of one parabolic band with as many electrons and the same conductivity or Seebeck coefficient.", "While one sign of carrier conducts, the coefficient depends on how the relaxation time changes with energy, and not on its length. The second set of values has scattering in proportion to the density of states, which in doped crystals missed measurements by more, nearly always falling short, and sometimes had the wrong sign.", "The highest power factor is sought among the dopings of 10¹⁷ to 10²¹ per cm³ that give the coefficient the carriers' own sign, and leave the Fermi level within 0.5 eV of the gap.", "Doping only moves the Fermi level in the static crystal's bands, which is crude at 10²¹ per cm³. Phonon drag and polarons are left out, and whether the crystal can be so doped or so heated isn't calculated.", "The remaining notes are on the crystal's structure and ground state.", "The gap in r²SCAN is typically 20 to 30% too narrow, by our tests."], "caution": "Some of these results are doubtful; see the notes after them.", "values": {"net_doping_per_cm3": [1e+18, 1e+19, 1e+20, 1e+21], "seebeck_coefficient_microvolt_per_K": {"300 K": [-577, -378, -182, -31], "600 K": [-638, -439, -241, -61], "900 K": [-672, -474, -275, -85]}, "seebeck_coefficient_with_scattering_by_density_of_states_microvolt_per_K": {"300 K": [-570, -371, -176, -24], "600 K": [-630, -431, -233, -49], "900 K": [-661, -463, -264, -71]}, "seebeck_coefficient_by_axis_microvolt_per_K": {"best conducting": {"300 K": [-574, -376, -179, -27], "600 K": [-633, -435, -236, -51], "900 K": [-664, -466, -267, -71]}, "second": {"300 K": [-579, -381, -185, -35], "600 K": [-643, -444, -247, -68], "900 K": [-679, -481, -283, -94]}, "third": {"300 K": [-582, -384, -188, -54], "600 K": [-660, -461, -266, -106], "900 K": [-715, -518, -321, -146]}}, "conductivity_over_relaxation_time_1e18_per_ohm_m_s": {"300 K": [0.045, 0.45, 4.5, 39], "600 K": [0.043, 0.43, 4.3, 38], "900 K": [0.041, 0.41, 4.1, 36]}, "conductivity_over_relaxation_time_by_axis_1e18_per_ohm_m_s": {"best conducting": {"300 K": [0.077, 0.77, 7.6, 61], "600 K": [0.072, 0.72, 7.1, 58], "900 K": [0.067, 0.67, 6.6, 54]}, "second": {"300 K": [0.056, 0.56, 5.5, 53], "600 K": [0.055, 0.55, 5.5, 52], "900 K": [0.054, 0.54, 5.4, 51]}, "third": {"300 K": [0.0026, 0.026, 0.26, 3.2], "600 K": [0.0028, 0.028, 0.28, 3.5], "900 K": [0.0031, 0.031, 0.31, 3.9]}}, "undoped_seebeck_coefficient_microvolt_per_K": {"900 K": null}, "undoped_seebeck_coefficient_with_scattering_by_density_of_states_microvolt_per_K": {"900 K": null}, "undoped_seebeck_coefficient_by_axis_microvolt_per_K": {"best conducting": {"900 K": 698}, "second": {"900 K": -730}, "third": {"900 K": null}}, "undoped_conductivity_over_relaxation_time_1e18_per_ohm_m_s": {"900 K": 0.00032}, "undoped_conductivity_over_relaxation_time_by_axis_1e18_per_ohm_m_s": {"best conducting": {"900 K": 0.00036}, "second": {"900 K": 0.00033}, "third": {"900 K": 0.00026}}, "undoped_carriers_of_each_sign_per_cm3": {"900 K": 4000000000000000.0}, "fermi_level_above_the_conduction_band_bottom_eV": {"300 K": [-0.12, -0.06, 0.01, 0.22], "600 K": [-0.28, -0.16, -0.03, 0.21], "900 K": [-0.45, -0.27, -0.08, 0.2]}, "conductivity_mass_in_electron_masses": {"300 K": [0.62, 0.62, 0.63, 0.72], "600 K": [0.65, 0.65, 0.66, 0.74], "900 K": [0.68, 0.69, 0.69, 0.78]}, "seebeck_mass_in_electron_masses": {"300 K": [1.9, 1.9, 1.8, 1.0], "600 K": [1.5, 1.5, 1.5, 1.0], "900 K": [1.3, 1.3, 1.3, 0.99]}, "highest_power_factor_over_relaxation_time_1e10_W_per_m_K2_s": {"300 K": 15, "600 K": 28, "900 K": 39}, "doping_at_that_power_factor_per_cm3": {"300 K": 1e+20, "600 K": 2e+20, "900 K": 3e+20}, "seebeck_coefficient_at_that_power_factor_microvolt_per_K": {"300 K": -166, "600 K": -170, "900 K": -174}, "gap_of_these_bands_eV": 1.73}, "structure": {"cell": {"a": 5.69, "b": 10.82, "c": 8.152, "beta": 90.81}, "sites": [["Ba", "4e", 0, 0.0125, 0.25], ["Sn", "8f", 0.0063, 0.3238, 0.5066], ["O", "4e", 0, 0.6285, 0.25], ["O", "8f", 0.1341, 0.1418, 0.5189]], "relaxed_in": "r²SCAN", "starting_structure": "a calculated one from the Open Quantum Materials Database"}, "ground_state": {"method": "r²SCAN", "program": "dft", "energy_above_hull_meV_per_atom": 83, "magnetic_order": "none"}, "notes_on_the_results": {"notes": ["The bands are r²SCAN's, corrected by a fit to HSE06's own levels at 38 k-points. Near the edges the fit misses a point that is left out of it by about 1 meV, on average.", "The bands have a gap of 1.73 eV, against a gap of 1.37 eV in r²SCAN with spin–orbit coupling.", "Within 0.3 eV of their bottom, the conduction bands have minima at the zone-boundary point k = (0.5, 0.5, −0.5) (2 valleys). Here k is in the reciprocal axes of the conventional cell. Valleys with a barrier of under 15 meV between them count as one. Where two bands cross, the interpolation can make the crossing look like a valley.", "The sums count the calculated bands' states within 1.2 eV of the band edges, with BoltzTraP2's limit on the Fermi function's argument (fd._FD_XMAX) set to 60. For the second set, our script finds the mean squared velocity at each energy in bins of 0.005 meV, on up to eight randomly shifted k-meshes.", "BoltzTraP2 interpolated the bands from 1,553 k-points that symmetry leaves distinct, and misses further points near the edges by about 1 meV. The crystal's lattice planes lie up to 8.2 Å apart, so each k-point near a band edge was put on a line of 12 across the zone, at right angles to those planes. As a check, the sums were repeated with lines of half as many, and with a Fourier series that is smoother from one line to the next, each time with other random shifts. That changes the given tables of Seebeck coefficients and conductivities by 5% or less, with a coefficient's size taken as at least 86 μV/K and at most 500. Any that it changes by over 5%, or doesn't give, is null, as is an axis's coefficient wherever its conductivity is. So is any mass or power factor that rests on one, or itself changes by over 10%, or whose best doping isn't settled.", "The undoped values hang on the gap, and the coefficient above all on the assumption that electrons and holes have the same relaxation time. At 900 K they hold only for a perfect crystal, since a real one's defects can outnumber so few carriers. At 300 and 600 K so few carriers cross the gap that they aren't given.", "The values without an axis are for grains of all orientations side by side. In so low a symmetry the axes are the conductivity's principal ones, which are found anew at each doping and temperature. It can conduct under 5% as well along the third as it does at best, so the coefficient there is of little use."]}, "run_times": {"this_property": ["r²SCAN+SOC single point with band energies, 15 runs (12 atoms, 45 k-points): from 12 s (bands at 8 k-points) to 99 s (bands at 128 k-points) on 16 vCPUs, summing to 12 min.", "Gaussian-process model of a hybrid's correction to the bands, 3 runs: 2 s each on 4 vCPUs (AMD EPYC), summing to 6 s.", "HSE06+SOC single point with band energies, 2 runs (12 atoms, 18 k-points, light settings): 2.0 min (bands at 12 k-points) and 2.9 min (bands at 18 k-points) on 16 vCPUs (AMD EPYC).", "BoltzTraP2, band interpolation and Boltzmann transport, 3 runs (12 atoms, 5 bands): from 17 s (1,211 irreducible k-points) to 18 s (1,553 irreducible k-points) on 4 vCPUs (AMD EPYC), summing to 52 s.", "BoltzTraP2, band interpolation and search for valleys (12 atoms, 5 bands, 538 irreducible k-points): 5 s on 4 vCPUs (AMD EPYC).", "Together these used 4.5 vCPU-hours."]}}